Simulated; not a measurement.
{"material": "Fm-3m PtSn₂(110) on P-3m1 PtSe₂(0001)", "family": "joints between two conductors", "design": {"substrate": "PtSe2", "film": "PtSn2", "fit": 1}, "method": "One abrupt interface between two stoichiometric slabs in vacuum, at 0 K, with the film strained to the substrate. Indices are on the axes of each space group's standard setting. Each crystal was relaxed beforehand in r²SCAN+rVV10 in VASP. The learned potential PET-MAD ranked its faces and endings, and with D3 chose the arrangement, and but for magnetic metals and some other magnets set the film's thinning and inner displacements and each slab's far face, which DFT holds as they are. r²SCAN+rVV10 in our DFT code (PAW, 480 eV, dipole correction) relaxed up to 6 Å on each side of the interface, and the same atoms of each slab alone, for up to three pairs of endings. The values are those of the pair with the highest work of separation less the cost of its two cuts, which is the potential's less what the bare slabs gain in DFT.", "check_against_measurements": {"summary": "The works were compared with published values for 30 pairs. The 6 pairs of solid elements, whose values rest on estimated surface energies, were 0.27 J/m² off (root mean square), but the 24 of a metal on a carbide, nitride or boride, mostly measured as liquid drops and then raised by 28% (the median by which the solid metals' calculated surface energies exceed their liquids' measured surface tensions), were 1.3 J/m² too high on average, and their differences hardly beat predicting none (1.15 against 1.26 J/m²). The work functions of 41 faces, nearly all of elements, were 0.31 eV off, and 0.11 eV too low on average. Works between other compounds, and the distance, are unchecked. About a fifth of the library was added after this comparison: most of its magnets, ordered alloys and semimetals, every crystal of over 24 atoms, and those with Pr, Nd or a noble gas.", "properties": {"work of separation": {"bar": "missed, with an error in a change of 1.18 J/m², against a bar of 0.45 and 1.44 for predicting no change", "least_change_taken_as_resolved": "1.45 J/m²"}, "contact potential": {"bar": "missed, with an error in a change of 0.41 eV, against a bar of 0.30 and 0.82 for predicting no change", "least_change_taken_as_resolved": "0.45 eV"}}}, "warnings": ["Nothing tests how far the two crystals would react in time, or whether this interface could be grown. Other faces, endings or oxygen contents can give very different values."], "caution": "Some of these results are doubtful; see the notes after them.", "substrate": {"formula": "PtSe2", "space_group": "P-3m1", "lattice_lengths_A": [3.73, 3.73, 5.346], "face": "(0001)", "cells_in_the_ending": 1, "outer_planes_before_relaxing": "Se, Pt at 1.3 Å, Se at 2.6 Å", "on_the_relaxed_bare_face": "each element's outermost atom lies at a depth of 0.0 Å for Se and 1.3 Å for Pt", "bare_work_function_eV": 4.95}, "film": {"formula": "PtSn2", "space_group": "Fm-3m", "lattice_lengths_A": [6.455, 6.455, 6.455], "face": "(110)", "cells_in_the_ending": 1, "outer_planes_before_relaxing": "PtSn₂, PtSn₂ at 2.3 Å", "on_the_relaxed_bare_face": "each element's outermost atom lies at a depth of 0.0 Å for Sn and 0.3 Å for Pt", "note": "The lattice lengths are the unstrained crystal's, and the bare levels the strained film's.", "bare_work_function_eV": 4.58}, "fit": "4 cells of PtSn₂(110) on 10 of PtSe₂(0001), with [001] along [1-100], in 120.5 Å² and 162 atoms; the film is strained by +2.2% and +0.1% in the plane and −1.3% along its normal", "values": {"work_of_separation_J_per_m2": 0.54, "shortest_distance_across_A": 2.56, "contact_potential_eV": -0.37}, "standard_errors": {"contact_potential_eV": 0.18}, "definitions": {"work_of_separation_J_per_m2": "The energy to part the interface into two relaxed slabs, with the film still strained.", "shortest_distance_across_A": "The shortest distance between an atom of the substrate and one of the film.", "contact_potential_eV": "The film's work function less the substrate's, on the bare faces that join.", "standard_errors": "Rough allowances for tied endings, a field in a slab, charge in r²SCAN's bands or a semimetal's gap on the k-mesh. They aren't statistical, and leave out the method's own error."}, "search": ["the learned potential PET-MAD, with D3's dispersion, relaxed 32 placings, and has a work of separation of 0.68 J/m² for this one", "PtSe₂ ends, before relaxing and in one cell of its face, in Se, Pt at 1.3 Å, Se at 2.6 Å", "PtSn₂ ends, before relaxing and in one cell of its face, in PtSn₂, PtSn₂ at 2.3 Å"], "other_endings": [], "bonding": "shortest distance across 2.56 Å (Pt–Se, the film's atom first); contacts within 1.17 times their covalent radii and 0.7 Å of both atoms' shortest: Pt–Se 2.5 per nm² at 2.56–2.71 Å, Sn–Se 3.3 per nm² at 2.94–3.02 Å", "structure": {"cell_A": [[0.0, 6.461, 0.0], [-18.651, 0.0, 0.0], [0.0, 0.0, 40.32]], "symbols": "Se Pt Se Se Pt Se Se Pt Se Se Pt Se Se Pt Se Se Pt Se Se Pt Se Se Pt Se Se Pt Se Se Pt Se Se Pt Se Se Pt Se Se Pt Se Se Pt Se Se Pt Se Se Pt Se Se Pt Se Se Pt Se Se Pt Se Se Pt Se Se Pt Se Se Pt Se Se Pt Se Se Pt Se Se Pt Se Se Pt Se Se Pt Se Se Pt Se Se Pt Se Se Pt Se Pt Sn Sn Pt Sn Sn Pt Sn Sn Pt Sn Sn Pt Sn Sn Pt Sn Sn Pt Sn Sn Pt Sn Sn Pt Sn Sn Pt Sn Sn Pt Sn Sn Pt Sn Sn Pt Sn Sn Pt Sn Sn Pt Sn Sn Pt Sn Sn Pt Sn Sn Pt Sn Sn Pt Sn Sn Pt Sn Sn Pt Sn Sn Pt Sn Sn Pt Sn Sn Pt Sn Sn", "substrate_atoms": 90, "positions_from_the_learned_potential_A": [[-13.05, 1.08, 6.6], [-14.92, 6.46, 7.9], [-14.92, 2.15, 9.19], [-13.06, 1.08, 11.89], [-14.92, -0.0, 13.19], [-14.92, 2.15, 14.5], [-13.11, 1.07, 17.2], [-14.89, 0.0, 18.6], [-14.85, 2.18, 19.92], [-14.92, 4.31, 6.6], [-16.78, 3.23, 7.9], [-16.78, 5.38, 9.19], [-14.92, 4.31, 11.89], [-16.79, 3.23, 13.19], [-16.79, 5.38, 14.5], [-14.92, 4.29, 17.29], [-16.78, 3.23, 18.63], [-16.78, 5.4, 19.92], [-9.32, 1.08, 6.6], [-11.19, 6.46, 7.9], [-11.19, 2.15, 9.19], [-9.33, 1.08, 11.89], [-11.19, -0.0, 13.19], [-11.19, 2.15, 14.5], [-9.34, 1.07, 17.0], [-11.15, 6.45, 18.35], [-11.1, 2.12, 19.71], [-11.19, 4.31, 6.6], [-13.05, 3.23, 7.9], [-13.05, 5.38, 9.19], [-11.19, 4.31, 11.89], [-13.06, 3.23, 13.19], [-13.06, 5.38, 14.5], [-11.22, 4.27, 17.09], [-13.01, 3.21, 18.51], [-12.87, 5.38, 19.84], [-5.59, 1.08, 6.6], [-7.46, 6.46, 7.9], [-7.46, 2.15, 9.19], [-5.6, 1.08, 11.89], [-7.46, -0.0, 13.19], [-7.46, 2.15, 14.5], [-5.58, 1.07, 17.0], [-7.46, 0.01, 18.27], [-7.46, 2.13, 19.65], [-7.46, 4.31, 6.6], [-9.32, 3.23, 7.9], [-9.32, 5.38, 9.19], [-7.46, 4.31, 11.89], [-9.33, 3.23, 13.19], [-9.33, 5.38, 14.5], [-7.46, 4.29, 17.01], [-9.3, 3.21, 18.32], [-9.27, 5.38, 19.59], [-1.86, 1.08, 6.6], [-3.72, 6.46, 7.9], [-3.73, 2.15, 9.19], [-1.87, 1.08, 11.89], [-3.73, -0.0, 13.19], [-3.73, 2.15, 14.5], [-1.81, 1.07, 17.2], [-3.76, 6.46, 18.35], [-3.82, 2.12, 19.72], [-3.72, 4.31, 6.6], [-5.59, 3.23, 7.9], [-5.59, 5.38, 9.19], [-3.73, 4.31, 11.89], [-5.6, 3.23, 13.19], [-5.6, 5.38, 14.5], [-3.7, 4.27, 17.1], [-5.61, 3.21, 18.32], [-5.64, 5.38, 19.59], [-16.78, 1.08, 6.6], [-18.65, 6.46, 7.9], [-18.65, 2.15, 9.19], [-16.79, 1.08, 11.89], [0.0, 0.0, 13.19], [0.0, 2.15, 14.5], [-16.79, 1.07, 17.34], [-0.03, 0.0, 18.6], [-0.06, 2.18, 19.92], [-18.65, 4.31, 6.6], [-1.86, 3.23, 7.9], [-1.86, 5.38, 9.19], [0.0, 4.31, 11.89], [-1.87, 3.23, 13.19], [-1.87, 5.38, 14.5], [-18.65, 4.29, 17.29], [-1.91, 3.21, 18.51], [-2.05, 5.38, 19.83], [-14.44, 2.22, 33.46], [-12.11, 3.83, 33.71], [-12.11, 0.6, 33.72], [-12.11, 5.45, 31.32], [-14.44, 0.56, 31.39], [-14.44, 3.88, 31.38], [-14.44, 2.22, 29.12], [-12.11, 3.81, 29.12], [-12.11, 0.62, 29.12], [-12.11, 5.45, 26.87], [-14.44, 0.58, 26.87], [-14.44, 3.85, 26.87], [-14.43, 2.23, 24.63], [-12.08, 3.82, 24.59], [-12.07, 0.61, 24.59], [-12.14, 5.44, 22.39], [-14.45, 0.59, 22.39], [-14.48, 3.88, 22.38], [-0.45, 2.22, 33.46], [-16.78, 3.83, 33.71], [-16.77, 0.6, 33.72], [-16.77, 5.45, 31.32], [-0.45, 0.56, 31.39], [-0.45, 3.88, 31.38], [-0.45, 2.22, 29.12], [-16.77, 3.81, 29.12], [-16.77, 0.62, 29.12], [-16.77, 5.45, 26.87], [-0.45, 0.58, 26.87], [-0.45, 3.85, 26.87], [-0.47, 2.23, 24.63], [-16.77, 3.82, 24.63], [-16.77, 0.64, 24.64], [-16.77, 5.48, 22.45], [-0.45, 0.59, 22.39], [-0.42, 3.88, 22.38], [-5.12, 2.22, 33.46], [-2.79, 3.83, 33.71], [-2.79, 0.6, 33.72], [-2.78, 5.45, 31.32], [-5.12, 0.56, 31.39], [-5.11, 3.88, 31.38], [-5.11, 2.22, 29.12], [-2.78, 3.81, 29.12], [-2.78, 0.62, 29.12], [-2.78, 5.45, 26.87], [-5.11, 0.58, 26.87], [-5.11, 3.85, 26.87], [-5.11, 2.21, 24.66], [-2.81, 3.82, 24.59], [-2.82, 0.61, 24.59], [-2.76, 5.45, 22.39], [-5.15, 0.6, 22.25], [-5.13, 3.83, 22.3], [-9.78, 2.22, 33.46], [-7.45, 3.83, 33.71], [-7.45, 0.6, 33.72], [-7.45, 5.45, 31.32], [-9.78, 0.56, 31.39], [-9.78, 3.88, 31.38], [-9.78, 2.22, 29.12], [-7.45, 3.81, 29.12], [-7.45, 0.62, 29.12], [-7.45, 5.45, 26.87], [-9.78, 0.58, 26.87], [-9.78, 3.85, 26.87], [-9.78, 2.21, 24.66], [-7.45, 3.77, 24.66], [-7.45, 0.64, 24.63], [-7.45, 5.42, 22.58], [-9.75, 0.6, 22.24], [-9.77, 3.83, 22.3]], "relaxed_positions_A": [[-13.05, 1.08, 6.6], [-14.92, 6.46, 7.9], [-14.92, 2.15, 9.19], [-13.06, 1.08, 11.89], [-14.92, 0.0, 13.19], [-14.92, 2.15, 14.5], [-13.11, 1.07, 17.19], [-14.89, -0.0, 18.59], [-14.84, 2.17, 19.94], [-14.92, 4.31, 6.6], [-16.78, 3.23, 7.9], [-16.78, 5.38, 9.19], [-14.92, 4.31, 11.89], [-16.79, 3.23, 13.19], [-16.79, 5.38, 14.5], [-14.93, 4.28, 17.28], [-16.78, 3.22, 18.62], [-16.78, 5.39, 19.89], [-9.32, 1.08, 6.6], [-11.19, 6.46, 7.9], [-11.19, 2.15, 9.19], [-9.33, 1.08, 11.89], [-11.19, 0.0, 13.19], [-11.19, 2.15, 14.5], [-9.33, 1.05, 16.99], [-11.16, 6.44, 18.35], [-11.1, 2.11, 19.71], [-11.19, 4.31, 6.6], [-13.05, 3.23, 7.9], [-13.05, 5.38, 9.19], [-11.19, 4.31, 11.89], [-13.06, 3.23, 13.19], [-13.06, 5.38, 14.5], [-11.23, 4.27, 17.08], [-13.01, 3.2, 18.49], [-12.89, 5.37, 19.81], [-5.59, 1.08, 6.6], [-7.46, 6.46, 7.9], [-7.46, 2.15, 9.19], [-5.6, 1.08, 11.89], [-7.46, 0.0, 13.19], [-7.46, 2.15, 14.5], [-5.58, 1.05, 16.99], [-7.46, -0.01, 18.27], [-7.46, 2.11, 19.64], [-7.46, 4.31, 6.6], [-9.32, 3.23, 7.9], [-9.32, 5.38, 9.19], [-7.46, 4.31, 11.89], [-9.33, 3.23, 13.19], [-9.33, 5.38, 14.5], [-7.46, 4.27, 16.99], [-9.31, 3.19, 18.31], [-9.28, 5.36, 19.59], [-1.86, 1.08, 6.6], [-3.72, 6.46, 7.9], [-3.73, 2.15, 9.19], [-1.87, 1.08, 11.89], [-3.73, 0.0, 13.19], [-3.73, 2.15, 14.5], [-1.81, 1.07, 17.19], [-3.76, 6.44, 18.35], [-3.82, 2.12, 19.72], [-3.72, 4.31, 6.6], [-5.59, 3.23, 7.9], [-5.59, 5.38, 9.19], [-3.73, 4.31, 11.89], [-5.6, 3.23, 13.19], [-5.6, 5.38, 14.5], [-3.69, 4.27, 17.08], [-5.61, 3.19, 18.31], [-5.63, 5.36, 19.59], [-16.78, 1.08, 6.6], [-18.65, 6.46, 7.9], [-18.65, 2.15, 9.19], [-16.79, 1.08, 11.89], [0.0, 0.0, 13.19], [0.0, 2.15, 14.5], [-16.78, 1.08, 17.34], [-0.02, -0.0, 18.59], [-0.08, 2.17, 19.94], [-18.65, 4.31, 6.6], [-1.86, 3.23, 7.9], [-1.86, 5.38, 9.19], [0.0, 4.31, 11.89], [-1.87, 3.23, 13.19], [-1.87, 5.38, 14.5], [-18.64, 4.28, 17.28], [-1.91, 3.2, 18.49], [-2.03, 5.37, 19.81], [-14.45, 2.24, 33.47], [-12.12, 3.85, 33.72], [-12.11, 0.61, 33.73], [-12.11, 5.47, 31.33], [-14.44, 0.58, 31.39], [-14.44, 3.89, 31.39], [-14.44, 2.23, 29.13], [-12.11, 3.83, 29.13], [-12.11, 0.64, 29.13], [-12.11, 5.46, 26.88], [-14.44, 0.6, 26.88], [-14.44, 3.87, 26.88], [-14.44, 2.24, 24.65], [-12.1, 3.85, 24.59], [-12.08, 0.63, 24.59], [-12.15, 5.47, 22.41], [-14.45, 0.6, 22.4], [-14.47, 3.9, 22.38], [-0.46, 2.24, 33.47], [-16.78, 3.85, 33.72], [-16.78, 0.61, 33.73], [-16.78, 5.47, 31.33], [-0.46, 0.58, 31.39], [-0.46, 3.89, 31.39], [-0.46, 2.23, 29.13], [-16.77, 3.83, 29.13], [-16.77, 0.64, 29.13], [-16.78, 5.46, 26.88], [-0.45, 0.6, 26.88], [-0.45, 3.87, 26.88], [-0.46, 2.24, 24.65], [-16.77, 3.85, 24.63], [-16.77, 0.65, 24.64], [-16.78, 5.5, 22.46], [-0.45, 0.6, 22.4], [-0.43, 3.9, 22.38], [-5.12, 2.24, 33.47], [-2.79, 3.85, 33.72], [-2.79, 0.61, 33.73], [-2.79, 5.47, 31.33], [-5.12, 0.58, 31.39], [-5.12, 3.89, 31.39], [-5.12, 2.23, 29.13], [-2.79, 3.83, 29.13], [-2.79, 0.64, 29.13], [-2.79, 5.46, 26.88], [-5.12, 0.6, 26.88], [-5.12, 3.87, 26.88], [-5.1, 2.23, 24.68], [-2.8, 3.85, 24.59], [-2.81, 0.63, 24.59], [-2.75, 5.47, 22.41], [-5.14, 0.62, 22.25], [-5.13, 3.87, 22.31], [-9.78, 2.24, 33.47], [-7.45, 3.85, 33.72], [-7.45, 0.61, 33.73], [-7.45, 5.47, 31.33], [-9.78, 0.58, 31.39], [-9.78, 3.89, 31.39], [-9.78, 2.23, 29.13], [-7.45, 3.83, 29.13], [-7.45, 0.64, 29.13], [-7.45, 5.46, 26.88], [-9.78, 0.6, 26.88], [-9.78, 3.87, 26.88], [-9.8, 2.23, 24.68], [-7.45, 3.79, 24.65], [-7.45, 0.67, 24.63], [-7.45, 5.45, 22.61], [-9.76, 0.62, 22.25], [-9.77, 3.87, 22.3]], "largest_force_eV_per_A": 0.044}, "notes_on_the_results": {"warnings": ["PtSe₂ has few states at its Fermi level, which its faces, strain or doping can therefore move, and it's calculated without spin–orbit coupling. On this k-mesh its slab shows a gap of 0.36 eV, within which that level is unsure, and the standard errors allow half of it.", "The calculated cell of PtSe₂ differs in shape from its measured one by over 5%, so the fit and the strains may not be the real crystal's."]}, "run_times": ["structure search with the learned potential PET-MAD and D3 (162 atoms): 202 s on 16 vCPUs (AMD EPYC).", "r²SCAN+rVV10 relaxation of a slab in our DFT code, 3 runs (72 to 162 atoms): 90 to 817 s each on 16 vCPUs (AMD EPYC).", "r²SCAN+rVV10 single point of a slab in our DFT code (162 atoms): 264 s on 60 vCPUs (AMD EPYC).", "r²SCAN+rVV10 single point of a slab in our DFT code, 2 runs (72 to 90 atoms): 190 to 224 s each on 16 vCPUs (AMD EPYC, Intel Xeon)."]}